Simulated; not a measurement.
{"formula": "MnIn2F6", "space_group": "P-1", "property": "orbital make-up of the electronic states", "method": {"name": "r²SCAN+U (U = 1.7 eV on Mn), with Löwdin's projections of the states", "program": "our DFT code", "known_error": "In our tests on eleven compounds of Cr to Ni, VASP's U, which acts on other orbitals than our DFT code's, gave the d states 1 to 9 points more of the valence edge, in one made the lowest empty state another band's, and moved the d states' centre up by up to 0.4 eV and the anion's p down by up to 0.6 in the five where those were compared, while another choice of orbitals often changes a share by 10 to 60% of itself."}, "notes": ["Our DFT code projects the states on free atoms' orbitals, made orthogonal by Löwdin's method, and our own script averages over energy, so counts and shares are approximate.", "A shell's centre is the mean energy of the middle 80% of its filled states, over all its element's atoms, and its marks are the means around their 10% and 90% points. Its count includes its share of the bonds, so a formally empty shell has one too.", "What a shell has below the lowest energy that is counted, as in the 2s bands of N, O and F, is left out, so its count can be short.", "Energies are from the valence-band top, and states are counted down to −12 eV, or −17 for In 5s. A shell may have gaps between its marks, so its centre is a mean and needn't be a level. Weight in a distant band can pull a mark far out, and the centre too.", "The U lowers the filled states of the shell that it acts on and raises the empty ones, so these figures depend on its size.", "The shares of the highest filled and the lowest empty state are means over any states that are degenerate with them. Those within 0.3 eV can differ, since a flatter band nearby can outweigh that state.", "The rest of the states lies in shells that aren't named, such as most elements' outer s, or in no orbital, as between the atoms. Most metals' empty p shells aren't projected on, so their neighbours' counts and shares take in part of that weight.", "These states are calculated without spin–orbit coupling, which would split In 5p.", "The remaining notes are on the crystal's structure and ground state.", "In our tests on five chlorides and bromides, the gap in r²SCAN with a U was up to 1.5 eV too narrow. We have tested no fluoride, whose gap may be several eV too narrow.", "r²SCAN+U can choose the wrong magnetic order, or give one to a crystal that really has none."], "structure": {"cell": {"a": 4.847, "b": 4.965, "c": 5.698, "alpha": 111.42, "beta": 101.65, "gamma": 89.95}, "sites": [["Mn", "1a", 0, 0, 0], ["In", "2i", 0.4217, 0.3777, 0.6549], ["F", "2i", 0.0629, 0.5995, 0.7636], ["F", "2i", 0.241, 0.9535, 0.3482], ["F", "2i", 0.3626, 0.24, 0.952]], "relaxed_in": "r²SCAN+U (U = 1.7 eV on Mn)", "starting_structure": "a calculated one from the Alexandria database"}, "values": {"filled_shells": {"Mn 3d": {"electrons_per_atom": 5.1, "centre_eV": -2.12, "lower_mark_eV": -5.2, "upper_mark_eV": -0.5}, "In 5s": {"electrons_per_atom": 0.8, "centre_eV": -4.18, "lower_mark_eV": -7.2, "upper_mark_eV": -0.5}, "In 5p": {"electrons_per_atom": 0.8, "centre_eV": -3.95, "lower_mark_eV": -6.1, "upper_mark_eV": -0.6}, "F 2p": {"electrons_per_atom": 5.6, "centre_eV": -4.53, "lower_mark_eV": -6.2, "upper_mark_eV": -3.1}}, "shares_within_0.3_eV_of_the_valence_band_top_percent": {"Mn 3d": 53, "F 2p": 30, "In 5p": 7, "In 5s": 7, "the rest": 3}, "shares_within_0.3_eV_of_the_conduction_band_bottom_percent": {"In 5s": 59, "F 2p": 16, "In 5p": 13, "Mn 3d": 1, "the rest": 10}, "shares_of_the_highest_filled_state_percent": {"Mn 3d": 38, "F 2p": 32, "In 5s": 13, "In 5p": 13, "the rest": 3}, "shares_of_the_lowest_empty_state_percent": {"In 5s": 60, "F 2p": 16, "In 5p": 14, "the rest": 10}}, "ground_state": {"method": "r²SCAN+U", "program": "our DFT code", "energy_above_hull_meV_per_atom": 4, "magnetic_order": "antiferromagnetic"}, "run_times": {"this_property": ["Our DFT code, r²SCAN+U single point with density of states (18 atoms, 90 k-points, 840-point k-mesh for the density of states, spin-polarised): 1.7 min on 16 vCPUs (AMD EPYC)."]}}